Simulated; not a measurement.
{"title": "A matched pair for the selective deposition of Si: SiH₄, with no inhibitor, on bare Si and on Al₂O₃", "precursor": "SiH₄ [silane]", "series": ["Selective deposition: each precursor, with no inhibitor, on two surfaces. The first is bare Si(100), with buckled dimers (p(2×2)), and the second is amorphous Al₂O₃ with 7.2 OH per nm²", "Selective deposition: SiH₄ [silane], with no inhibitor, on two surfaces. The first is bare Si(100), with buckled dimers (p(2×2)), and the second is each member in turn"], "method": "Plane-wave PAW DFT, on periodic slabs. Learned potentials quenched any glass and proposed the poses and paths, and r²SCAN+rVV10 refined the lowest, so it gives the structures, bond lengths and charges. The other functionals' energies are single points on those structures, with hybrids only where the slab has a gap. A lower pose or path may exist, and only a few sorts of first reaction were searched.", "known_errors": "Such calculations failed our test of whether they predict a measured selectivity. A kinetic rule, which we fixed beforehand, turned their energies into a call of growth on one surface, on the other, or with no selectivity. It was right for 22 of 50 published cases (44%), where always saying “no selectivity” is right for 25. Of the 25 selective cases it got 6 and had 3 backwards, and it called 9 of the other 25 selective. Where all the functionals agreed it was right for 19 of 38. On 24 further cases it got 11, as does that same guess. This tests the slabs, the energies and that rule together, and says nothing of any one energy's accuracy. The simpler comparisons of rates that are given here weren't tested themselves, and neither they nor the methods' agreement should be read as a forecast of whether or where a film grows. Each surface is one small, ideal patch, which is taken to stay as it is. A rate is that of the most reactive site that was found, however scarce, so a face with few such sites can seem as reactive as one with many. Steps, grain boundaries, dirt, later reactions, the precursor's decomposition in the gas and the growth of nuclei are left out, so a ratio of first steps' rates isn't a film's selectivity. This method's transition states missed our check against measurements: r²SCAN+rVV10 put 18 of 19, mostly of small molecules on silicon and metals, lower against the gas than experiments do, and was off by 0.38 eV on average (76% of their mean size, or 3.7 decades in a rate at 250 °C), and rev-vdW-DF2 by 0.30 eV (59%). A second check judged r²SCAN+rVV10's mean errors by pass marks that we fixed beforehand. Its measurements are mostly of small molecules, and its desorptions mostly of weakly bound ones, near 200 K. The 55 free-energy barriers to desorption from metals were 22% off, mostly too high, which passes, but is no better than guessing one value for all (rev-vdW-DF2 was 30% off, mostly too low, and misses). Without Au and Ag r²SCAN+rVV10's error is 32%, which would miss. The 31 on bare oxides and graphite were 18% off, which passes (rev-vdW-DF2 was 29% off, and misses). The 20 prefactors of desorption were 1.5 decades off, mostly too high, which only just passes, but is no better than guessing one value for all. The 16 free-energy barriers to a first reaction on metals were 26% off, mostly too low, which misses (rev-vdW-DF2 was 26% off, mostly too low, and misses). The 14 free-energy barriers to a layer's decomposition on metals were 51% off, mostly too high, which misses, and is no better than guessing one value for all (rev-vdW-DF2 was 50% off, and misses). The worst was four times too high, in a perfect layer that left its fragments no free site, and 3 more layers gave no value. The 10 chances that a precursor reacts at a collision were 4.2 decades off, too high in 8, which misses, and is no better than guessing one value for all (rev-vdW-DF2 was 4.0 decades off, too high in 8, and misses). About half of those references are our estimates from the dose that saturates a face, whereas the calculation is for its best site. The 12 chances that H₂ or CH₄ reacts at a collision with a metal were 1.6 decades off, too high in 12, which passes (rev-vdW-DF2 was 1.0 decades off, too high in 10, and passes). The 43 full layers' densities were 27% off, which misses. On metals the outcome was right for 42 of 43 molecules that react on heating, and 18 of 27 that leave whole, which misses. Another 5 of its slowest cases hadn't ended. No rate was checked for a precursor of Mo, Ru or Hf, on a native oxide, or for any precursor on a layer. The Al₂O₃ slab isn't in its lowest form. The values here count from the slab as it was prepared, unless they say otherwise.", "definitions": "Energies are electronic ones, in eV, with no zero-point term. A binding energy, a top and a reaction energy count from the surface and the molecule apart, and are negative where they lie lower. A reaction's top is its highest saddle, or what stands in for one, and its products may lie higher still. Its barrier is that top above the whole molecule's bound state, as it's given. No barrier was searched between that state and the gas or a path's start, so the desorption barrier is taken as the binding's size. A reaction's values are those of the site where its path was followed, and its product may lie lower at another. A table of the fastest reaction's rates takes each method's own fastest at each temperature. A star marks what is bound to the surface, and ·H a molecule or ligand that has taken up a hydrogen.", "rates": {"about": "Rates are by transition-state theory, from each named method's energies on r²SCAN+rVV10's structures, with a value for each temperature. The spread is the range of the methods' logarithms. rev-vdW-DF2 and optB88-vdW are close kin, so their agreement shows little. Gases are ideal, with their translation, rigid rotation, symmetry number and spin. Calculated vibrations are r²SCAN+rVV10's harmonic ones, of the whole molecule and of the surface's light atoms that it engages. A small imaginary one counts as real, and any under 50 cm⁻¹ is raised to that. Estimated vibrations come from a rule of ours, which turns a gas's rigid motions into soft vibrations and is fitted to calculated ones, so their prefactors are only typical ones. On 919 calculated states, most of them outside that fit, it misses the free energy's thermal part by 12% on average (about 13-fold in a rate at 280 °C), and by far more with bulky ligands, so it's shifted to match a like calculated state where there is one. Every site is taken to cover 0.2 nm², to match the calculated one, to ignore its neighbours and to trap each molecule that strikes it while it's empty. Desorption follows from that by detailed balance. “At once” marks a constant over kT/h, about 10¹³ s⁻¹, where this theory fails and no spread is given. A reaction's rate is how fast an unreacted site is converted for good, if that were its only reaction. A product can fall back until its by-product leaves, or until a further step uses it up, which is assumed to take a second. Only the time that a site spends unreacted is counted, so a rate can exceed that step's. The rate includes the wait for a molecule, so it can't exceed the collisions, and methods that all reach that limit may still differ on the barrier. Tunnelling, other conformers and a weakly bound molecule's free gliding are left out, so the spread isn't the whole error. These are single steps on an ideal face, and not rates of growth.", "celsius": [400, 500, 600], "pressures_Pa": {"precursor": 10}}, "surfaces": {"bare Si": {"is": "bare Si(100), with buckled dimers (p(2×2))", "note": "The p(2×2) buckling stands in for the real face's closely related c(4×2).", "slab's_band_edges_from_the_vacuum_eV": {"r²SCAN+rVV10": {"highest_filled": -5.35, "lowest_empty": -4.9}, "HSE06-D3(BJ)": {"highest_filled": -5.51, "lowest_empty": -4.7}}}, "Al₂O₃": {"is": "amorphous Al₂O₃ with 7.2 OH per nm²", "note": "This is one patch of 1.1 nm² of one glass, whose sites differ from each other and from other patches'.", "slab's_band_edges_from_the_vacuum_eV": {"r²SCAN+rVV10": {"highest_filled": -6.72, "lowest_empty": -2.14}, "HSE06-D3(BJ)": {"highest_filled": -7.6, "lowest_empty": -1.92}}}}, "precursor_on_the_clean_surfaces": {"bare Si": {"cell": "1.18 nm², 72 atoms before the gas, 2×2 k-points and 510 eV", "doubts": ["Scissions were searched for within a row of dimers. One across the trough between two rows is given only if a pose fell that way, and its top might be lower, as one molecule's was by 0.25 eV."], "whole_molecule": {"held_by": "one of its H, which bridges to the face's Si", "shortest_distances_Å": {"its H to the face's Si": 1.81}, "its_most_stretched_bond": "Si–H, by 6%", "binding_energy_eV": {"r²SCAN+rVV10": -0.43, "rev-vdW-DF2": -0.39, "optB88-vdW": -0.42, "HSE06-D3(BJ)": -0.57, "spread": "0.18 eV (42%)"}, "vibrations": "calculated", "desorption": {"log10_prefactor_per_second_at_500_C": 14.4, "log10_rate_constant_per_second": {"r²SCAN+rVV10": [12.2, 12.5, 12.7], "rev-vdW-DF2": [12.6, 12.8, 13.0], "optB88-vdW": [12.3, 12.6, 12.8], "HSE06-D3(BJ)": [11.2, 11.6, 11.9], "spread": [1.4, 1.2, 1.1]}}}, "fastest_reaction_by_r²SCAN+rVV10_at_500_C": {"equation": "SiH₄ → SiH₃* + H* (one of its paths)", "sort": "scission of its Si–H bond", "lengths_at_its_top_Å": {"Si–H, parting": 1.71, "Si–Si, forming": 2.8, "H–Si, forming": 1.61}, "barrier_eV": {"r²SCAN+rVV10": 0.25, "rev-vdW-DF2": 0.32, "optB88-vdW": 0.36, "HSE06-D3(BJ)": 0.32, "spread": "0.11 eV (44%)"}, "top_eV": {"r²SCAN+rVV10": -0.19, "rev-vdW-DF2": -0.06, "optB88-vdW": -0.06, "HSE06-D3(BJ)": -0.25, "spread": "0.19 eV (100%)"}, "reaction_energy_eV": {"r²SCAN+rVV10": -2.23, "rev-vdW-DF2": -1.99, "optB88-vdW": -2.07, "HSE06-D3(BJ)": -2.28, "spread": "0.29 eV (13%)"}, "vibrations": "calculated", "log10_prefactor_per_second_at_500_C": 12.2}, "log10_rate_of_the_fastest_reaction_per_site_per_second": {"r²SCAN+rVV10": [2.8, 2.6, 1.7], "rev-vdW-DF2": [1.9, 1.6, 0.4], "optB88-vdW": [1.9, 1.8, 0.8], "HSE06-D3(BJ)": [3.2, 3.0, 2.0], "spread": [1.3, 1.4, 1.6]}, "other_reactions": [{"equation": "SiH₄ → SiH₃* + H* (one of its paths)", "doubts": ["Some of these results are doubtful; see the notes after them."], "r²SCAN+rVV10": {"top_eV": 0.1, "reaction_energy_eV": -2.14}, "notes_on_the_results": {"doubts": ["Its reaction energy is that of a lower form of the product, to which no way was calculated."]}}]}, "Al₂O₃": {"cell": "1.11 nm², 111 atoms before the gas, 1×1 k-points and 540 eV", "doubts": ["Some of these results are doubtful; see the notes after them."], "whole_molecule": {"held_by": "no bond or hydrogen bond, going by distances", "shortest_distances_Å": {"its Si to the face's O": 2.88}, "bader_charge_of_the_bound_molecule_e": 0.0, "binding_energy_eV": {"r²SCAN+rVV10": -0.46, "rev-vdW-DF2": -0.36, "optB88-vdW": -0.48, "HSE06-D3(BJ)": -0.53, "ωB97M-V": -0.51, "spread": "0.17 eV (37%)"}, "vibrations": "calculated", "desorption": {"log10_prefactor_per_second_at_500_C": 14.3, "log10_rate_constant_per_second": {"r²SCAN+rVV10": [12.2, 12.5, 12.7], "rev-vdW-DF2": [12.9, 13.1, 13.2], "optB88-vdW": [12.0, 12.3, 12.6], "HSE06-D3(BJ)": [11.6, 12.0, 12.2], "ωB97M-V": [11.8, 12.1, 12.4], "spread": [1.3, 1.1, 1.0]}}}, "fastest_reaction_by_r²SCAN+rVV10_at_500_C": {"equation": "O–H* + SiH₄ → O–SiH₃* + H₂", "doubts": ["Some of these results are doubtful; see the notes after them."], "sort": "exchange of its H with the face's O–H", "lengths_at_its_top_Å": {"O–H, parting": 1.19, "Si–H, parting": 1.73, "H–H, forming": 1.02, "Si–O, forming": 3.38}, "barrier_eV": {"r²SCAN+rVV10": 0.8, "rev-vdW-DF2": 0.79, "optB88-vdW": 0.87, "HSE06-D3(BJ)": 0.91, "ωB97M-V": 1.06, "spread": "0.27 eV (34%)"}, "top_eV": {"r²SCAN+rVV10": 0.34, "rev-vdW-DF2": 0.43, "optB88-vdW": 0.39, "HSE06-D3(BJ)": 0.38, "ωB97M-V": 0.55, "spread": "0.21 eV (62%)"}, "vibrations": "calculated", "log10_prefactor_per_second_at_500_C": 11.6, "notes_on_the_results": {"doubts": ["An approximate top stands in for its transition state, so its rate is rough.", "Its saddle is DFT's version of a proposed path's top, and wasn't joined to the reactants and the product, so a higher one may lie on the way."]}}, "log10_rate_of_the_fastest_reaction_per_site_per_second": {"r²SCAN+rVV10": [-1.1, -0.7, -0.5], "rev-vdW-DF2": [-1.7, -1.3, -1.0], "optB88-vdW": [-1.5, -1.1, -0.8], "HSE06-D3(BJ)": [-1.4, -1.0, -0.7], "ωB97M-V": [-2.6, -2.1, -1.7], "spread": [1.5, 1.4, 1.2]}, "other_reactions": [{"equation": "SiH₄ → SiH₃* + H*", "doubts": ["Some of these results are doubtful; see the notes after them."], "r²SCAN+rVV10": {"top_eV": 0.5, "reaction_energy_eV": 0.15}, "notes_on_the_results": {"doubts": ["At 500 °C its product mostly falls back.", "Its reaction energy is that of a lower form of the product, to which no way was calculated."]}}], "notes_on_the_results": {"doubts": ["One of the face's protons moved to, or well towards, another atom under the bound molecule. The binding includes that, and no barrier to it was searched for."]}}}, "comparison": {"about": "These are calculated steps on ideal slabs, and no forecast of whether or where a film grows, even where the methods agree. A rule that we built on such steps called 22 of 50 published cases of selective deposition rightly (44%), where always saying “no selectivity” gets 25. What follows comes from the same states as the rates above. The precursor's uptake is how often an empty site gains it for at least a second. Where the bound molecule stays that long, every collision is assumed to count, less any that a calculated saddle before that state turns back. Otherwise it's the collisions times the chance of its likeliest reaction that leaves its central atom there. It has a range where a product can fall back or carry that atom off, or where the whole molecule, if it ignored its neighbours, would fill most sites but leaves within a second, as the further step that uses that state up takes a second or no time. Where r²SCAN+rVV10 has a by-product leave within that second, its calculated exit is the further step, and gives no range.", "log10_of_the_precursor's_uptake_on_bare Si_over_that_on_Al₂O₃": {"r²SCAN+rVV10": [3.9, 3.3, 2.2], "rev-vdW-DF2": [3.6, 2.9, "1.4 to 2.9"], "optB88-vdW": [3.3, 2.8, "1.6 to 2.7"], "HSE06-D3(BJ)": [4.6, 4.0, 2.7], "spread": [1.3, 1.2, 1.3]}, "at_500_C": "By r²SCAN+rVV10, on bare Si the precursor is taken up by reacting (SiH₄ → SiH₃* + H* (one of its paths)), at about 10^3 s⁻¹. On Al₂O₃ the precursor is taken up by reacting (O–H* + SiH₄ → O–SiH₃* + H₂), at very roughly 10^-1 s⁻¹. On Al₂O₃ the top is approximate, so the rate is rough. On Al₂O₃ part of that reaction's way has no calculated top, so the rate may be too high. Its calculated uptake is at least tenfold faster on bare Si by all 4 methods."}, "run_times": {"about": "Measured hours of all the calculations that this pair draws on, most of which other records share. A card is a GPU.", "programs": ["dft", "dft", "PET-MAD-S 1.6.0", "simple-dftd3 1.7"], "r²SCAN+rVV10": {"core_hours": 91.93}, "rev-vdW-DF2": {"core_hours": 8.24}, "optB88-vdW": {"core_hours": 6.03}, "HSE06-D3(BJ)": {"core_hours": 20.68}, "ωB97M-V": {"core_hours": 26.88, "card_hours": 0.01}, "searches, and other runs": {"core_hours": 63.44, "card_hours": 0.07}}}